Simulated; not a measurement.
{"material": "amorphous SiO₂/largely crystalline HfO₂ with an oxide layer of Ra", "family": "dipole layers between amorphous silica and largely crystalline hafnia", "design": {"dopant": "Ra", "codopant": null, "share": 50}, "added_cations_1e14_per_cm2": {"Ra": 7.26}, "method": "Learned potentials made this structure. NEP89 quenched the two films, and PET-MAD relaxed them, and then, with every mass set to 25 u, melted the middle of the stack at 5000 K, held it at 3200 K for 4.5 ps, cooled it to 1400 K in 9 ps and then to 100 K, and relaxed it. r²SCAN at 500 eV (PAW, Γ point, dipole correction) then relaxed it for up to 12 steps, towards 0.12 eV/Å. Atoms tagged 0 stayed where the potentials put them, and those tagged 2 moved as one body. The undoped stacks' and crystalline oxides' values were calculated beforehand in the DFT code, with the same PAW files. A threshold shift is the vacuum step of a blank, which is the same stack with a layer of HfO₂, less this stack's.", "check_against_measurements": "This method missed its check: for six elements, differences between mean shifts were 0.32 V off, where 0.25 was allowed and predicting no change gives 0.44. That supports a large change's direction, and not its size. The other quantities are unchecked. No measured shift was compared for Ra.", "limits": "There is no silicon channel, gate metal or fixed charge, and the layer was put at the interface by hand. The potentials have no explicit long-range electrostatics. PET-MAD's energies favour large dipoles more than r²SCAN's do, so it probably exaggerates differences between layers. The slab's free faces can set its gap. The melt's height is fixed by an assumed volume for each oxide, which the added thickness mostly repeats.", "note": "This is one small glass. Its step scatters from glass to glass by 0.6 to 1.2 V, depending on the layer, so only the mean of many is a prediction. A state's shares are as the DFT code divides it among the atoms, and another division would give other shares.", "zero_of_the_shifts": "The blank only adds HfO₂ to HfO₂, which should shift nothing, yet its vacuum step lies 0.26 ± 0.05 V from that of the stack with no layer, for an unknown cause. So the zero of these shifts is unsure by about that much, and those from the blank were mostly more negative than the measured ones.", "threshold_shift_of_all_cells_V": {"mean": -1.057, "standard_error": 0.083, "cells": 127, "mean_from_the_stack_with_no_layer": -0.793}, "r2SCAN": {"vacuum_step_hafnia_less_silica_eV": -2.163, "slab_gap_eV": 3.244, "highest_filled_state_shares": {"Si": 0.04, "O": 0.94, "Hf": 0.0, "Ra": 0.01}, "lowest_empty_state_shares": {"Si": 0.0, "O": 0.39, "Hf": 0.61, "Ra": 0.0}, "threshold_shift_V": 0.655, "largest_force_left_eV_per_angstrom": 0.083, "dopants": {"Ra": {"effective_coordination_number": 5.39, "oxygen_bond_angstrom": 2.795, "share_of_its_oxygens_on_Si": 0.42, "share_of_its_oxygens_on_Hf": 0.64}}, "Si_O_Si_bridges": 44, "oxygens_on_one_Si": 8, "O_O_bonds": 0}, "structure_from_the_learned_potentials": {"cell_angstrom": [10.5, 10.5, 30.0], "elements": "Si O O O O O O Si O Si O O Si O Si Si O O O O O O O Si O Si Si Si O Si O O Si O Si O O O Si Si O O O O O O Si Si O O O O O O Si Si O O O O O Si Si O O O O Si O Si O Si O Hf Hf O Hf Hf Hf O O Hf Hf O O Hf Hf O Hf O O O O O O O Hf O Hf Hf O O O Hf O O O O O O Hf O O Hf O O O Hf O O O Hf O O O Hf O Hf O O O O O O O Hf Hf O Hf Hf O O O O O O Ra Ra Ra O O Ra Ra O Ra O O Ra Ra O", "tags": "0001010101010001011001101010100111000001011010011110001100101100101111101222212122212212112121222111122122112211111112222221122111212121122121111111111111111111", "positions_angstrom": [[4.192, 7.309, 6.239], [10.113, 2.678, 6.915], [5.676, 0.878, 5.117], [2.646, 0.57, 13.886], [7.445, 2.252, 6.623], [6.167, 3.696, 11.626], [2.158, 2.069, 6.394], [4.968, 8.824, 11.671], [2.629, 6.923, 6.012], [10.188, 3.965, 11.782], [1.363, 6.406, 8.34], [2.127, 6.305, 10.802], [7.486, 5.762, 8.574], [6.693, 7.176, 8.46], [5.198, 10.013, 5.936], [0.334, 1.051, 11.303], [8.448, 8.192, 6.373], [7.552, 5.306, 10.102], [8.236, 7.735, 14.172], [10.499, 6.681, 5.972], [5.989, 3.708, 5.249], [4.266, 10.239, 12.015], [10.273, 7.286, 10.464], [3.377, 1.341, 7.189], [0.445, 0.077, 12.627], [1.363, 6.176, 6.712], [7.272, 4.91, 11.622], [5.959, 2.256, 5.999], [3.959, 7.565, 12.13], [1.162, 3.162, 7.075], [6.44, 9.789, 6.957], [5.746, 7.233, 14.825], [0.743, 6.202, 9.871], [10.171, 0.104, 10.215], [8.837, 1.728, 7.22], [5.156, 6.067, 5.88], [8.263, 9.516, 8.776], [6.666, 4.734, 7.619], [5.213, 7.354, 9.077], [1.036, 0.384, 14.154], [4.788, 8.552, 5.333], [3.904, 4.869, 12.124], [4.685, 6.113, 9.993], [4.737, 2.256, 7.099], [7.638, 0.405, 11.032], [1.644, 3.34, 8.631], [6.424, 5.077, 6.025], [4.554, 3.453, 11.58], [4.278, 2.338, 12.718], [0.664, 4.251, 13.03], [9.916, 2.351, 11.652], [8.926, 6.031, 7.89], [8.643, 1.626, 8.827], [3.774, 10.405, 6.605], [4.119, 0.805, 13.258], [6.786, 7.421, 13.581], [4.245, 7.67, 7.837], [7.83, 5.786, 5.525], [5.213, 8.63, 10.103], [1.404, 4.589, 6.389], [0.908, 9.568, 15.059], [8.566, 0.273, 9.767], [8.938, 6.659, 6.379], [8.978, 0.225, 6.607], [3.829, 3.073, 10.197], [2.813, 1.052, 8.687], [0.165, 4.703, 10.417], [2.485, 2.334, 9.613], [1.753, 1.727, 10.923], [3.637, 6.217, 11.233], [6.272, 8.668, 12.625], [8.029, 9.513, 7.165], [8.296, 0.928, 17.929], [9.589, 1.644, 24.456], [4.341, 9.477, 23.355], [0.842, 8.038, 24.88], [6.09, 1.642, 24.457], [4.553, 4.939, 19.429], [9.589, 6.893, 24.455], [4.399, 3.368, 21.258], [2.591, 8.361, 23.063], [7.839, 9.48, 23.358], [2.59, 6.89, 24.452], [0.839, 9.106, 21.292], [0.837, 5.598, 24.822], [0.84, 4.227, 23.354], [9.757, 7.903, 20.744], [7.835, 5.6, 24.829], [2.448, 2.569, 20.75], [1.75, 5.547, 15.376], [7.841, 2.792, 24.882], [5.84, 0.809, 19.724], [6.09, 3.113, 23.067], [6.169, 8.798, 19.206], [7.841, 8.042, 24.883], [4.339, 8.039, 24.881], [7.839, 4.23, 23.357], [4.079, 6.539, 20.621], [8.501, 2.86, 17.085], [6.22, 2.369, 20.947], [8.056, 1.237, 20.839], [2.59, 3.11, 23.062], [4.338, 2.789, 24.881], [7.704, 10.304, 19.495], [7.835, 0.351, 24.831], [9.578, 0.391, 22.872], [10.245, 3.566, 16.48], [6.117, 3.509, 19.282], [0.842, 2.789, 24.88], [2.586, 0.386, 22.87], [2.455, 7.796, 20.911], [7.784, 8.729, 21.233], [4.385, 9.057, 21.226], [7.911, 4.829, 19.476], [6.707, 6.096, 12.578], [3.187, 1.104, 19.531], [9.392, 9.139, 19.187], [0.841, 9.477, 23.354], [9.589, 8.365, 23.067], [6.085, 0.39, 22.871], [0.837, 0.348, 24.824], [4.34, 4.228, 23.354], [2.587, 5.636, 22.869], [7.809, 3.787, 21.28], [6.368, 6.102, 19.784], [6.09, 6.89, 24.456], [6.084, 5.639, 22.869], [5.937, 7.691, 20.92], [9.32, 3.316, 19.151], [0.92, 6.7, 20.454], [4.34, 0.348, 24.826], [2.668, 8.686, 19.145], [6.091, 8.363, 23.067], [7.264, 2.522, 15.656], [9.578, 5.64, 22.87], [1.071, 3.688, 14.981], [9.723, 2.479, 20.95], [9.59, 3.114, 23.067], [2.59, 1.641, 24.454], [4.267, 9.973, 19.265], [4.34, 5.597, 24.825], [0.719, 1.417, 20.33], [9.026, 6.436, 19.503], [4.368, 10.018, 17.294], [5.163, 0.49, 14.416], [4.37, 5.541, 17.61], [0.062, 7.585, 12.936], [4.295, 4.948, 15.024], [3.479, 8.665, 15.416], [0.813, 3.769, 21.294], [8.678, 4.451, 12.263], [7.753, 0.972, 13.469], [0.835, 0.18, 18.071], [0.289, 1.696, 14.654], [1.042, 5.41, 18.113], [2.784, 3.878, 19.296], [2.751, 2.952, 15.628], [7.411, 7.373, 17.002], [4.927, 1.94, 16.817], [7.764, 4.736, 17.466]]}, "structure_after_r2SCAN": {"cell_angstrom": [10.5, 10.5, 30.0], "elements": "Si O O O O O O Si O Si O O Si O Si Si O O O O O O O Si O Si Si Si O Si O O Si O Si O O O Si Si O O O O O O Si Si O O O O O O Si Si O O O O O Si Si O O O O Si O Si O Si O Hf Hf O Hf Hf Hf O O Hf Hf O O Hf Hf O Hf O O O O O O O Hf O Hf Hf O O O Hf O O O O O O Hf O O Hf O O O Hf O O O Hf O O O Hf O Hf O O O O O O O Hf Hf O Hf Hf O O O O O O Ra Ra Ra O O Ra Ra O Ra O O Ra Ra O", "tags": "0001010101010001011001101010100111000001011010011110001100101100101111101222212122212212112121222111122122112211111112222221122111212121122121111111111111111111", "positions_angstrom": [[4.192, 7.309, 6.239], [10.113, 2.678, 6.915], [5.676, 0.878, 5.117], [2.778, 0.545, 13.977], [7.445, 2.252, 6.623], [6.158, 3.715, 11.617], [2.158, 2.069, 6.394], [4.984, 8.814, 11.641], [2.629, 6.923, 6.012], [10.169, 4.022, 11.681], [1.363, 6.406, 8.34], [2.113, 6.29, 10.799], [7.486, 5.762, 8.574], [6.693, 7.176, 8.46], [5.198, 10.013, 5.936], [0.39, 1.083, 11.29], [8.448, 8.192, 6.373], [7.527, 5.34, 10.108], [8.305, 7.812, 14.095], [10.499, 6.681, 5.972], [5.989, 3.708, 5.249], [4.269, 10.201, 12.034], [10.279, 7.321, 10.478], [3.377, 1.341, 7.189], [0.518, 0.164, 12.644], [1.363, 6.176, 6.712], [7.251, 4.944, 11.632], [5.959, 2.256, 5.999], [4.001, 7.532, 12.122], [1.162, 3.162, 7.075], [6.44, 9.789, 6.957], [5.771, 7.563, 14.696], [0.726, 6.236, 9.864], [10.256, 0.153, 10.166], [8.837, 1.728, 7.22], [5.156, 6.067, 5.88], [8.263, 9.516, 8.776], [6.666, 4.734, 7.619], [5.213, 7.354, 9.077], [1.141, 0.494, 14.153], [4.788, 8.552, 5.333], [3.88, 4.856, 12.093], [4.679, 6.101, 9.967], [4.737, 2.256, 7.099], [7.755, 0.411, 11.051], [1.644, 3.34, 8.631], [6.424, 5.077, 6.025], [4.547, 3.449, 11.546], [4.246, 2.311, 12.63], [0.665, 4.407, 12.879], [9.97, 2.396, 11.595], [8.926, 6.031, 7.89], [8.643, 1.626, 8.827], [3.774, 10.405, 6.605], [4.212, 0.796, 13.252], [6.857, 7.546, 13.485], [4.245, 7.67, 7.837], [7.83, 5.786, 5.525], [5.145, 8.652, 10.053], [1.404, 4.589, 6.389], [0.887, 9.748, 15.139], [8.633, 0.266, 9.76], [8.938, 6.659, 6.379], [8.978, 0.225, 6.607], [3.873, 3.103, 10.124], [2.813, 1.052, 8.687], [0.099, 4.728, 10.291], [2.516, 2.35, 9.601], [1.814, 1.763, 10.927], [3.631, 6.215, 11.206], [6.397, 8.671, 12.398], [8.029, 9.513, 7.165], [8.044, 1.69, 17.647], [9.489, 2.342, 24.187], [4.241, 10.175, 23.086], [0.742, 8.736, 24.611], [5.99, 2.34, 24.188], [4.453, 5.727, 19.072], [9.489, 7.591, 24.186], [4.297, 4.084, 20.986], [2.491, 9.059, 22.794], [7.739, 10.178, 23.09], [2.49, 7.588, 24.183], [0.742, 9.823, 21.044], [0.737, 6.296, 24.553], [0.74, 4.925, 23.085], [9.649, 8.689, 20.413], [7.735, 6.298, 24.56], [2.351, 3.343, 20.391], [1.678, 5.892, 15.142], [7.741, 3.49, 24.613], [5.705, 1.546, 19.49], [5.99, 3.811, 22.798], [6.071, 9.533, 18.971], [7.741, 8.74, 24.614], [4.239, 8.736, 24.612], [7.739, 4.928, 23.088], [3.98, 7.282, 20.329], [8.422, 3.579, 16.794], [6.113, 3.14, 20.619], [7.954, 1.988, 20.563], [2.49, 3.808, 22.793], [4.238, 3.487, 24.612], [7.574, 11.054, 19.225], [7.735, 1.049, 24.562], [9.478, 1.089, 22.602], [10.296, 3.865, 16.291], [6.024, 4.266, 18.946], [0.742, 3.487, 24.611], [2.486, 1.084, 22.601], [2.324, 8.508, 20.603], [7.693, 9.478, 20.985], [4.264, 9.779, 20.977], [7.823, 5.578, 19.187], [6.699, 6.092, 12.643], [3.068, 1.878, 19.182], [9.286, 9.945, 18.901], [0.741, 10.175, 23.085], [9.489, 9.063, 22.798], [5.985, 1.088, 22.602], [0.737, 1.046, 24.555], [4.24, 4.926, 23.085], [2.487, 6.334, 22.6], [7.704, 4.546, 21.007], [6.272, 6.82, 19.544], [5.99, 7.588, 24.187], [5.984, 6.337, 22.6], [5.83, 8.431, 20.624], [9.229, 4.063, 18.896], [0.793, 7.45, 20.11], [4.24, 1.045, 24.558], [2.521, 9.408, 18.865], [5.991, 9.061, 22.798], [7.245, 3.326, 15.314], [9.478, 6.338, 22.601], [1.18, 3.976, 14.81], [9.641, 3.205, 20.66], [9.49, 3.812, 22.798], [2.49, 2.339, 24.185], [4.109, 10.707, 19.033], [4.24, 6.294, 24.556], [0.624, 2.182, 20.001], [8.901, 7.205, 19.231], [4.286, 10.537, 17.132], [5.384, 0.647, 14.307], [4.306, 6.465, 17.329], [0.206, 7.603, 12.986], [4.545, 5.271, 14.788], [3.365, 8.662, 15.725], [0.714, 4.501, 21.033], [8.658, 4.424, 12.217], [7.832, 1.42, 13.309], [0.744, 0.963, 17.618], [0.5, 1.87, 14.654], [0.739, 6.008, 17.809], [2.677, 4.691, 19.0], [2.888, 3.326, 15.396], [7.357, 8.105, 16.745], [5.037, 2.308, 16.49], [7.842, 5.496, 17.186]]}, "run_times": ["melt and quench of 2 cells with the learned potential PET-MAD, 64 runs (160 atoms): 1,939 to 7,159 s each on 4 vCPUs (AMD EPYC, Intel Xeon).", "r²SCAN relaxation, 127 runs (160 atoms): 325 to 2,593 s each on 16 vCPUs (AMD EPYC, Intel Xeon).", "HSE06 single point, 4 runs (160 atoms): 514 to 801 s each on 16 vCPUs (AMD EPYC, Intel Xeon)."]}